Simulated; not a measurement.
{"material": "amorphous Si₆₉Ge₃₁ oxide", "nominal_atomic_percent": {"Ge": 10.33, "O": 66.67, "Si": 23.0}, "how_its_cells_were_made": "The learned potential PET-MAD-S 1.6 cooled 6 melts of about 100 atoms (starting temperature 4000 to 4500 K) at 88 to 99 K/ps, with its pressure corrected to DFT's, to 45% of their starting temperature, and then to 300 K in a few ps. VASP, in r²SCAN+rVV10 without spin, then relaxed each glass's atoms and volume at 0 K. Springs kept the hot anions from pairing. So fast a quench leaves more disorder than a real glass has, and the composition may really crystallise or unmix.", "cell": "Number 2 of 6. One cell's values scatter about the glass's.", "atoms_in_the_cell": {"Ge": 11, "O": 68, "Si": 23}, "structure": {"method": "A learned potential's quench, last relaxed in r²SCAN+rVV10 by our DFT code.", "cubic_cell_side_angstrom": 11.613, "positions_angstrom": {"Ge": [[4.08, 9.01, 6.05], [2.52, 3.53, 8.36], [10.91, 3.5, 3.4], [1.74, 7.72, 5.34], [8.76, 3.4, 5.58], [2.39, 11.07, 10.89], [6.1, 6.8, 6.66], [3.47, 5.37, 6.5], [8.81, 8.02, 3.89], [7.62, 2.72, 8.42], [9.23, 5.17, 1.15]], "O": [[0.21, 10.86, 2.62], [7.68, 8.96, 4.81], [1.36, 6.73, 3.98], [5.1, 9.55, 1.0], [2.3, 5.18, 7.82], [6.02, 4.97, 2.84], [0.84, 10.79, 0.04], [7.63, 6.69, 7.45], [10.01, 7.55, 5.05], [1.42, 11.36, 7.0], [9.38, 10.69, 9.7], [1.96, 1.1, 2.88], [0.69, 3.21, 10.78], [10.19, 6.59, 1.35], [0.85, 4.26, 3.24], [6.81, 1.69, 3.23], [3.19, 9.52, 10.86], [3.16, 3.34, 9.98], [7.89, 3.78, 9.77], [5.46, 8.36, 6.97], [10.41, 3.63, 5.08], [8.02, 8.45, 9.51], [0.51, 7.51, 6.55], [10.83, 1.28, 9.69], [7.49, 10.03, 11.6], [7.54, 5.38, 0.76], [9.84, 8.1, 7.67], [9.25, 6.12, 9.38], [11.07, 1.85, 2.86], [2.49, 9.26, 5.11], [2.51, 2.92, 1.0], [10.46, 3.79, 8.97], [7.63, 4.41, 4.77], [0.15, 0.5, 4.94], [5.01, 9.48, 4.59], [3.09, 5.43, 2.48], [5.61, 2.06, 5.59], [3.18, 0.52, 0.41], [9.74, 8.77, 11.46], [11.07, 9.79, 5.94], [9.56, 4.11, 2.49], [3.71, 3.21, 7.09], [2.3, 5.26, 11.58], [5.11, 5.42, 7.12], [6.11, 6.57, 4.92], [8.1, 6.55, 3.26], [3.51, 9.85, 7.5], [9.88, 4.45, 11.34], [8.28, 1.74, 5.36], [1.06, 2.59, 8.24], [4.39, 1.72, 2.37], [3.26, 7.13, 6.11], [8.4, 3.73, 7.23], [3.55, 7.43, 0.83], [4.87, 5.2, 0.53], [2.52, 9.67, 1.77], [6.21, 0.41, 0.97], [6.85, 10.15, 2.69], [3.97, 0.72, 7.25], [2.49, 0.08, 9.29], [6.3, 3.04, 1.04], [2.85, 4.72, 4.99], [8.37, 1.18, 8.62], [5.94, 2.32, 8.2], [6.71, 11.36, 5.05], [0.2, 8.57, 1.39], [9.43, 8.85, 2.5], [10.46, 0.18, 7.38]], "Si": [[0.46, 0.67, 3.36], [4.86, 2.04, 7.02], [8.66, 7.35, 8.5], [2.84, 11.28, 7.75], [10.26, 8.19, 1.25], [3.61, 9.02, 0.74], [5.93, 1.71, 1.88], [2.96, 1.52, 1.67], [3.44, 5.84, 0.96], [11.55, 2.7, 9.43], [11.59, 11.28, 6.32], [2.16, 3.67, 11.25], [10.7, 8.26, 6.33], [2.03, 5.27, 3.68], [6.19, 4.64, 1.27], [0.94, 9.99, 1.48], [6.82, 1.32, 4.79], [8.63, 9.53, 10.56], [9.33, 4.57, 9.83], [9.77, 0.39, 8.84], [6.52, 9.96, 4.27], [6.43, 10.43, 1.14], [6.97, 5.61, 3.96]]}}, "density": {"method": "The volume that VASP's r²SCAN+rVV10 gave after the learned potential's quench.", "known_error": "It was 4% from the measured density (root mean square) in 45 oxide glasses and dense films.", "g_per_cm3": 2.69}, "thermal_conductivity": {"method": "Calculated by the harmonic theory of Allen and Feldman, in r²SCAN+rVV10 without spin, by our plane-wave PAW DFT code. That relaxed the cell's atoms again at its volume, to 0.003 eV/Å, and found its force constants by perturbation theory, at 500 eV and Γ. They were interpolated to 4×4×4 wavevectors, with the long-ranged forces of the Born charges. A mode's diffusivity sums its couplings to the others by the heat flux, and we gave that sum's delta function a Gaussian's standard deviation of 1.4 meV, which is four spacings of the lower half of the modes. The modes have Bose–Einstein statistics, and the structure is frozen at every temperature. Anharmonicity, the long free paths of sound waves, any electrons' heat and a film's interfaces are left out.", "known_error": "It usually reads low, and it failed its check on films. For about 55 bulk oxide glasses at room temperature, it gave a median 0.8 of the measured value, and 0.65 to 1.1 for eight in ten. About a quarter of those were measured as diffusivities, which we multiplied by our own heat capacities. For 19 oxide and nitride films the median was 0.8 too, but that range was 0.5 to 1.6, and it predicted the changes between one laboratory's films no better than assuming none. In–Zn and In–Ga–Zn oxides read 0.45 to 0.75, and no oxide of Hf or Zr could be checked. Other temperatures are nearly unchecked, and the cold values can be much lower still, as Si₃N₄'s was at 100 K.", "at_300_k_w_per_m_k": 0.806, "along_x_y_and_z_at_300_k_w_per_m_k": [0.798, 0.862, 0.756], "by_temperature_w_per_m_k": {"100 K": 0.458, "150 K": 0.603, "200 K": 0.695, "250 K": 0.759, "300 K": 0.806, "400 K": 0.87, "500 K": 0.91, "600 K": 0.937}}, "dielectric_response": {"method": "Perturbation theory in r²SCAN+rVV10 by our DFT code, on a shifted 2×2×2 mesh, with the ions' part from the harmonic modes at Γ. One soft mode can dominate that part in a cell.", "known_error": "These weren't themselves checked against measurements. In 356 oxide cells both constants were a median 2% above those of a method in VASP, whose static constant erred by about 25% against measured oxides. That one was 1.6 to 1.8 times too high for five of nine films with much La or Zr, and only 0.4 to 0.6 of the four highest measured constants, those of Nb₂O₅, SrTa₂O₆, LaLuO₃ and a bismuth borate.", "electronic_dielectric_constant": 2.28, "static_dielectric_constant": 4.36, "mean_born_charges_e": {"Ge": 3.18, "O": -1.64, "Si": 3.33}}, "run_times": ["r²SCAN+rVV10 relaxation, perturbation theory with a field and Allen–Feldman sums in our DFT code (102 atoms): 513 s on 16 vCPUs (AMD EPYC)."]}